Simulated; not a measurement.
{"series": "Loss of Me from AlMeₙ(NH2)₃₋ₙ as a radical, in the gas", "what_changes": "the number of Me ligands, n", "about": "These values are gathered from the members' own records, and the series may have further members that aren't given here. A pair of members is compared in the methods that have both. The methods disagree on it if two put it in opposite orders, each by more than any stated margin, and it's otherwise too close to tell if one is within that margin. Signs are counted likewise. A percentage is null where the mean size is within the margin. Agreement between methods doesn't show that they're right.", "quantities": [{"quantity": "the reaction's enthalpy at 298 K, in kJ/mol", "methods_and_checks": ["Single points, in Gaussian bases, on PBE0-D3(BJ) structures, with shared vibrational and spin–orbit terms. CCSD(T) is in a triple-zeta basis, with MP2's correction to quadruple zeta. A member may never have been made. The check that follows covers only the members that are marked as within it. On 36 measured main-group bond enthalpies (nearly all to H, halogens or alkyls, and none of them to Ga or In), ωB97M-V is off by a mean of 10 kJ/mol (3.1%), and passes the marks that were set beforehand."], "members": [{"member": "AlMe(NH2)2", "ωB97M-V": 369.4, "PBE0-D3(BJ)": 342.1, "r²SCAN-D4": 328.9, "ωB97M(2)": 358.8, "CCSD(T)": 353.4}, {"member": "AlMe2(NH2)", "ωB97M-V": 362.4, "PBE0-D3(BJ)": 336.4, "r²SCAN-D4": 323.8, "ωB97M(2)": 355.4, "CCSD(T)": 348.5}, {"member": "AlMe3", "ωB97M-V": 356.5, "PBE0-D3(BJ)": 332.0, "r²SCAN-D4": 319.8, "ωB97M(2)": 351.7, "CCSD(T)": 344.5}], "agreement": {"margin": 4.0, "all methods": {"on_each_member's_sign": {"agree": 3, "disagree": 0}, "on_each_pair's_order": {"agree": 1, "disagree": 0, "too_close_to_tell": 2}}, "PBE0-D3(BJ) against ωB97M-V": {"on_each_member's_sign": {"agree": 3, "disagree": 0}, "on_each_pair's_order": {"agree": 3, "disagree": 0}, "mean_difference": -25.9, "mean_absolute_difference_as_percent_of_the_mean_size": 7.1, "mean_absolute_difference_in_changes_between_members_as_percent_of_their_mean_size": 21.7}, "r²SCAN-D4 against ωB97M-V": {"on_each_member's_sign": {"agree": 3, "disagree": 0}, "on_each_pair's_order": {"agree": 2, "disagree": 0, "too_close_to_tell": 1}, "mean_difference": -38.6, "mean_absolute_difference_as_percent_of_the_mean_size": 10.6, "mean_absolute_difference_in_changes_between_members_as_percent_of_their_mean_size": 29.5}, "ωB97M(2) against ωB97M-V": {"on_each_member's_sign": {"agree": 3, "disagree": 0}, "on_each_pair's_order": {"agree": 1, "disagree": 0, "too_close_to_tell": 2}, "mean_difference": -7.47, "mean_absolute_difference_as_percent_of_the_mean_size": 2.1, "mean_absolute_difference_in_changes_between_members_as_percent_of_their_mean_size": 45.0}, "CCSD(T) against ωB97M-V": {"on_each_member's_sign": {"agree": 3, "disagree": 0}, "on_each_pair's_order": {"agree": 2, "disagree": 0, "too_close_to_tell": 1}, "mean_difference": -14.0, "mean_absolute_difference_as_percent_of_the_mean_size": 3.9, "mean_absolute_difference_in_changes_between_members_as_percent_of_their_mean_size": 31.0}}}, {"quantity": "the length of the bond that breaks, in Å", "methods_and_checks": ["Relaxed in PBE0-D3(BJ), in the DFT code. On 33 measured gas-phase bond lengths, PBE0-D3(BJ) is off by a mean of 0.009 Å (0.5%), and passes the marks that were set beforehand."], "members": [{"member": "AlMe(NH2)2", "PBE0-D3(BJ)": 1.948}, {"member": "AlMe2(NH2)", "PBE0-D3(BJ)": 1.953}, {"member": "AlMe3", "PBE0-D3(BJ)": 1.958}]}]}